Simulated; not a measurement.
{"formula": "NbAg2Zn3", "space_group": "P4/mmm", "property": "electric field gradients and quadrupole couplings", "method": {"name": "r²SCAN", "program": "dft", "known_error": "In our tests on 74 crystals, 83 quadrupole couplings of various elements lay typically 10% from the measured ones, and within 25% four times in five, though small ones can be far off."}, "notes": ["The gradients are for atoms at rest. Vzz is the tensor's principal value of largest size. A coupling is the size of eQVzz/h, for the isotope's tabulated quadrupole moment Q (Stone, IAEA, INDC(NDS)-0833, 2021). A site's number counts its element's sites in the structure's order."], "caution": "Some of these results are doubtful; see the notes after them.", "structure": {"cell": {"a": 2.841, "c": 11.664}, "sites": [["Nb", "1a", 0, 0, 0], ["Ag", "2g", 0, 0, 0.3359], ["Zn", "1d", 0.5, 0.5, 0.5], ["Zn", "2h", 0.5, 0.5, 0.1706]], "relaxed_in": "r²SCAN", "starting_structure": "a calculated one from the Alexandria database"}, "values": {"sites": {"Nb": {"Vzz_1e21_V_per_m2": 4.43, "asymmetry": 0.0, "Vzz_axis": "along c", "isotope": "93Nb", "quadrupole_coupling_size_MHz": 34.3, "highest_NQR_line_MHz": 5.71}, "Ag": {"Vzz_1e21_V_per_m2": 2.38, "asymmetry": 0.0}, "Zn1": {"Vzz_1e21_V_per_m2": -1.5, "asymmetry": 0.0, "isotope": "67Zn", "quadrupole_coupling_size_MHz": 4.42, "highest_NQR_line_MHz": 1.33}, "Zn2": {"Vzz_1e21_V_per_m2": -1.44, "asymmetry": 0.0, "isotope": "67Zn", "quadrupole_coupling_size_MHz": 4.25, "highest_NQR_line_MHz": 1.27}}}, "ground_state": {"method": "r²SCAN", "program": "dft", "energy_above_hull_meV_per_atom": 71, "magnetic_order": "none"}, "notes_on_the_results": {"notes": ["By Löwdin's projections, Nb's d orbitals hold 4.83 electrons, and dxy + dx²−y² − (dxz + dyz)/2 − dz² is +0.05, with z along the axis of Vzz. These counts move charge from anions to cations, so they compare only between sites with like neighbours, and to about 0.03 electron. A positive imbalance makes Vzz more positive, but uneven p orbitals, which aren't counted, often outweigh it.", "At Ag, Zn1 and Zn2, a coarser mesh of k-points may change the gradient by up to a quarter, or by 0.04 × 10²¹ V/m² where it is small."]}, "run_times": {"this_property": ["r²SCAN single point with electric field gradients (6 atoms, 4,000 k-points): 13 s on 16 vCPUs (AMD EPYC).", "r²SCAN single point with electric field gradients (6 atoms, 1,936 k-points): 26 s on 4 vCPUs (AMD EPYC).", "r²SCAN single point (6 atoms, 864 k-points): 18 s on 4 vCPUs (AMD EPYC).", "Together these used 6.4 vCPU-minutes."]}}